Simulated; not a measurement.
{"formula": "Zn2GeSe4", "space_group": "I-4", "property": "Raman spectrum", "method": {"name": "harmonic modes at Γ, from force constants, Born charges and Raman tensors by perturbation theory in r²SCAN, with Placzek's formula for a powder's areas at 532 nm and 300 K, off resonance", "program": "The DFT code, with our own scripts for the modes, their symmetries and their areas", "known_error": "In our tests on 40 insulators, half of 110 measured Raman lines were met within 1.4%, and nine in ten within 7%; the line of largest area was the one that is measured strongest in 8 of 10 crystals (whose spectra we took from memory), and no efficiency was set against a measured one."}, "notes": ["Strongest means of largest area. Widths aren't calculated, and a narrow line may stand taller.", "Only a few kinds of bond are examined in naming a mode's motion, so it may also stretch others.", "Stability away from Γ wasn't calculated.", "The remaining notes are on the crystal's structure and ground state.", "The gap in r²SCAN is typically 20 to 30% too narrow, by our tests."], "caution": "Some of these results are doubtful; see the notes after them.", "values": {"lines_allowed_by_symmetry": 13, "strongest_line_cm-1": 205, "strongest_line_percent_of_area": 41, "strongest_line_efficiency_1e-9_per_cm_per_sr": 4500, "total_efficiency_1e-9_per_cm_per_sr": 11000, "lines": [{"frequency_cm-1": 77, "symmetry": "E", "area_percent_of_strongest": 16, "kinetic_energy_and_motion": "Se 52%, Zn 44%"}, {"frequency_cm-1": 93, "symmetry": "B", "area_percent_of_strongest": "<1", "kinetic_energy_and_motion": "Zn 45%, Se 36%, Ge 19%"}, {"frequency_cm-1": 111, "symmetry": "E", "area_percent_of_strongest": 37, "kinetic_energy_and_motion": "Se 58%, Ge 21%, Zn 20%"}, {"frequency_cm-1": 113, "symmetry": "B", "area_percent_of_strongest": 2, "kinetic_energy_and_motion": "Se 48%, Zn 48%"}, {"frequency_cm-1": 140, "symmetry": "A", "area_percent_of_strongest": 52, "kinetic_energy_and_motion": "Se 100%"}, {"frequency_cm-1": 182, "symmetry": "E", "area_percent_of_strongest": 7, "kinetic_energy_and_motion": "Zn 60%, Se 39%; stretches Zn–Se"}, {"frequency_cm-1": 184, "symmetry": "A", "area_percent_of_strongest": 7, "kinetic_energy_and_motion": "Se 100%"}, {"frequency_cm-1": 199, "symmetry": "B", "area_percent_of_strongest": 4, "kinetic_energy_and_motion": "Se 63%, Zn 37%; stretches Zn–Se"}, {"frequency_cm-1": 205, "symmetry": "A", "area_percent_of_strongest": 100, "kinetic_energy_and_motion": "Se 100%"}, {"frequency_cm-1": 211, "symmetry": "E", "area_percent_of_strongest": 7, "kinetic_energy_and_motion": "Se 51%, Zn 49%; stretches Zn–Se"}, {"frequency_cm-1": 214, "symmetry": "B", "area_percent_of_strongest": 4, "kinetic_energy_and_motion": "Se 60%, Zn 40%; stretches Zn–Se"}, {"frequency_cm-1": 259, "symmetry": "E", "area_percent_of_strongest": 7, "kinetic_energy_and_motion": "Ge 60%, Se 38%; stretches Ge–Se"}, {"frequency_cm-1": 285, "symmetry": "B", "area_percent_of_strongest": 1, "kinetic_energy_and_motion": "Ge 63%, Se 32%; stretches Ge–Se"}], "optical_modes_by_where_symmetry_allows_them": {"Raman": "3A", "Raman and infrared": "5B + 5E"}, "mean_electronic_permittivity": 7.18}, "structure": {"cell": {"a": 5.485, "c": 11.12}, "sites": [["Zn", "2a", 0, 0, 0], ["Zn", "2c", 0, 0.5, 0.25], ["Ge", "2b", 0, 0, 0.5], ["Se", "8g", 0.2257, 0.2586, 0.631]], "relaxed_in": "r²SCAN", "starting_structure": "a calculated one from the Alexandria database"}, "ground_state": {"method": "r²SCAN", "program": "dft", "energy_above_hull_meV_per_atom": 16, "magnetic_order": "none"}, "notes_on_the_results": {"notes": ["In the vibration at 205 cm⁻¹, with the largest move of an atom taken as 0.1 Å, the first-order changes of length include +0.09 Å for Ge–Se (2.38 Å long) and −0.06 to −0.01 Å for Zn–Se (2.46 to 2.48 Å long, and changing most at 2.46).", "With a least direct gap of only 1.49 eV in r²SCAN, the Raman strengths are rough, and in our test a gap of 1.2 eV gave ZnO the wrong strongest line. They grow fast as a gap narrows, so any error in the gap shows in them, and a laser of 2.33 eV that is near the real gap, or above it, gives other strengths, by resonance.", "Polar modes are given at their transverse frequencies, with only the Raman area that is scattered within about 15 cm⁻¹ of those. Their longitudinal and oblique waves scatter at other frequencies, up to 299 cm⁻¹, and are left out of the lines, the total and the shares.", "The remaining notes are on the crystal's structure and ground state.", "Another structure of this formula, one from the Materials Project in space group I-42m, lies 6 meV per atom below the crystal."]}, "run_times": {"this_property": ["r²SCAN DFPT Γ-point phonons, permittivity and Born charges with their ground state (7 atoms, 128 k-points, further k-points of its own for the field's response): 44 s on 16 vCPUs (AMD EPYC).", "r²SCAN DFPT Raman tensors and χ⁽²⁾ with their ground state (7 atoms, 5×5×5 k-mesh, 8×8×8 k-mesh for the density and further k-points of its own for the field's response): 2.9 min on 16 vCPUs (AMD EPYC).", "Together these used 59 vCPU-minutes."]}}